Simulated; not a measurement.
{"formula": "Y6MoO12", "space_group": "R-3", "property": "barrier to an ion's migration", "of": {"ion": "Y", "charge": 3, "mechanism": "vacancy", "path": "the easiest"}, "method": {"name": "r²SCAN in a supercell, on paths from nudged elastic bands in the learned potential PET-MAD", "program": "The DFT code, with UPET 0.3.1 and ASE 3.30 for the paths", "known_error": "Ions with a charge of over 2, whose supercells err more, weren't tested against measurements, but plain r²SCAN missed 15 measured barriers of other vacancies by 0.12 eV on average."}, "notes": ["Within one search, any second potential only recalculates the energies, with no atom moved, and its figures aren't given here.", "The remaining notes are on the crystal's structure and ground state.", "The gap in r²SCAN is typically 20 to 30% too narrow, by our tests."], "caution": "Some of these results are doubtful; see the notes after them.", "values": {"barrier_eV": null}, "structure": {"cell": {"a": 9.75, "c": 9.326}, "sites": [["Y", "18f", 0.0424, 0.2551, 0.6439], ["Mo", "3a", 0, 0, 0], ["O", "18f", 0.032, 0.2235, 0.4003], ["O", "18f", 0.0382, 0.1828, 0.888]], "relaxed_in": "r²SCAN", "starting_structure": "a calculated one from the Materials Cloud three-dimensional crystals database, as copied in the data set Massive Atomic Diversity"}, "ground_state": {"method": "r²SCAN", "program": "dft", "energy_above_hull_meV_per_atom": 0, "magnetic_order": "none"}, "notes_on_the_results": {"notes": ["No barrier is given, since with the charge of Y as a simple ion, the supercell of one of the vacancy's forms has no gap left, so either that isn't its charge or the supercell is too small.", "The search ran in the learned potential PET-MAD, in a supercell of 57 atoms that repeats every 9.3 Å, with the crystal's lattice held. The vacancy is made by removing Y³⁺, against a uniform background charge. A real vacancy may take a lower charge than that.", "As the potential relaxes it in this supercell, without DFT, the vacancy can rest in several forms. The lowest turned up only along one of the paths, and is on a single site. Another, which is 0.33 eV higher, is on a single site. In r²SCAN, the form that turned up along a path is the lowest, and the plain vacancy is 0.18 eV higher.", "Energies are counted from the vacancy's lowest form, and the potential's values, in the same supercell, are in brackets. Those come from structures that the potential relaxed and DFT didn't. The hop calculated in r²SCAN is one of 3.59 Å, with its saddle at −1.64 eV (3.64).", "The potential's own energies, on structures that it relaxed and DFT didn't, give 3.64 eV in this supercell. DFT has no energy for the saddle that limits the path, and each figure that it has fails a check, so it may be far off, and doesn't count as a value.", "The potential's own figures are also in doubt, since the top of a hop that may decide the barrier changes from 3.64 to 2.04 eV between supercells of 57 and 171 atoms."]}, "run_times": {"this_property": ["The learned potential PET-MAD, relaxations and nudged elastic bands for a vacancy's hops (56 atoms, at least 4 paths, minima and saddles relaxed again with 170 atoms): 25 min on 16 vCPUs (AMD EPYC).", "The learned potential PET-MAD, finite-difference Hessian to precondition DFT's steps, 3 runs (56 atoms): 39 to 40 s each on 4 vCPUs, summing to 2.0 min.", "r²SCAN single point, 12 runs (56 atoms, 1 k-point, charged cell): 19 to 47 s each on 4 vCPUs (AMD EPYC), summing to 6.5 min.", "Together these used 7.1 vCPU-hours."]}}